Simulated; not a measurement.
{"formula": "C24H26N6O4", "space_group": "P-1", "property": "relaxed structure and formation energy", "method": {"name": "r²SCAN+rVV10", "program": "dft", "known_error": "On molecular and organic crystals with hydrogen in our tests, none with a Hubbard U, it put 14 formation energies 0.1 eV per atom below their measured enthalpies, and made volumes 5% too small, on average. Its competing phases and elements may have used any of our builds. Put on one zero, their energies agreed within 0.13 meV per atom in nine of ten, but about one magnetic run in fifty ended in another state."}, "notes": ["The hull is built from a list of measured and predicted phases of these elements, in the same method. Most of those were relaxed by a learned potential and then loosely by DFT, which in a few left the potential's cell as it was.", "The formation energy leaves out zero-point energy, which matters with so much hydrogen.", "The cohesive energy is relative to free atoms, and not to free molecules.", "An organic compound can lie far above the hull and still keep, since its bonds change only over high barriers.", "The groups are judged by their atoms' distances, and leave out bonds to metals.", "A label such as C1 counts that element's sites, in the structure's order.", "The formation energy is relative to graphite, H₂ molecules, O₂ molecules and N₂ molecules.", "Our list of phases has no other structure of this formula, so none was compared.", "In a crystal of molecules, the gap in r²SCAN+rVV10 was typically 35 to 45% narrower than by G₀W₀ in our tests."], "structure": {"cell": {"a": 5.432, "b": 6.7, "c": 14.856, "alpha": 79.11, "beta": 83.94, "gamma": 76.66}, "sites": [["C", "2i", 0.0325, 0.1186, 0.2851], ["C", "2i", 0.0478, 0.9073, 0.3182], ["C", "2i", 0.1087, 0.704, 0.0396], ["C", "2i", 0.1143, 0.9331, 0.0249], ["C", "2i", 0.1167, 0.4573, 0.4759], ["C", "2i", 0.109, 0.1917, 0.7171], ["C", "2i", 0.1456, 0.7782, 0.7773], ["C", "2i", 0.2246, 0.8005, 0.3922], ["C", "2i", 0.284, 0.0762, 0.7792], ["C", "2i", 0.3145, 0.5622, 0.0959], ["C", "2i", 0.4398, 0.2446, 0.4259], ["C", "2i", 0.46, 0.4398, 0.3823], ["H", "2i", 0.0733, 0.3216, 0.9257], ["H", "2i", 0.0957, 0.3575, 0.6958], ["H", "2i", 0.1208, 0.9808, 0.091], ["H", "2i", 0.1165, 0.6498, 0.9743], ["H", "2i", 0.1568, 0.2016, 0.3081], ["H", "2i", 0.1556, 0.8665, 0.4542], ["H", "2i", 0.1675, 0.6132, 0.8042], ["H", "2i", 0.2897, 0.9585, 0.9855], ["H", "2i", 0.4131, 0.8316, 0.3724], ["H", "2i", 0.4117, 0.1485, 0.8072], ["H", "2i", 0.4061, 0.5047, 0.6693], ["H", "2i", 0.4819, 0.2728, 0.1281], ["H", "2i", 0.4316, 0.9022, 0.5804], ["O", "2i", 0.345, 0.3654, 0.0863], ["O", "2i", 0.4377, 0.6191, 0.1468], ["N", "2i", 0.2263, 0.2561, 0.484], ["N", "2i", 0.2556, 0.5757, 0.4146], ["N", "2i", 0.3053, 0.8717, 0.8073]], "relaxed_in": "r²SCAN+rVV10", "before_relaxation": {"source": "a measured one from the Crystallography Open Database", "space_group": "P-1", "cell": {"a": 5.515, "b": 6.81, "c": 15.254, "alpha": 79.29, "beta": 85.26, "gamma": 75.95}, "sites": [["C", "2i", 0.016, 0.1095, 0.2892], ["C", "2i", 0.0333, 0.9019, 0.3218], ["C", "2i", 0.1059, 0.7076, 0.0402], ["C", "2i", 0.1113, 0.9326, 0.0261], ["C", "2i", 0.1142, 0.4573, 0.4761], ["C", "2i", 0.1203, 0.1939, 0.7137], ["C", "2i", 0.1584, 0.7879, 0.7733], ["C", "2i", 0.2115, 0.7962, 0.395], ["C", "2i", 0.2919, 0.0793, 0.7761], ["C", "2i", 0.3089, 0.5658, 0.0967], ["C", "2i", 0.4297, 0.2471, 0.4263], ["C", "2i", 0.4452, 0.4387, 0.3846], ["H", "2i", 0.0581, 0.3083, 0.9316], ["H", "2i", 0.1085, 0.337, 0.6955], ["H", "2i", 0.1088, 0.9752, 0.0849], ["H", "2i", 0.119, 0.6645, 0.9811], ["H", "2i", 0.1234, 0.1798, 0.3097], ["H", "2i", 0.1501, 0.8548, 0.4497], ["H", "2i", 0.1679, 0.6463, 0.795], ["H", "2i", 0.2685, 0.9521, 0.9932], ["H", "2i", 0.3765, 0.8276, 0.3773], ["H", "2i", 0.3975, 0.1467, 0.7995], ["H", "2i", 0.43, 0.5275, 0.6584], ["H", "2i", 0.453, 0.291, 0.1266], ["H", "2i", 0.4547, 0.8766, 0.5828], ["O", "2i", 0.3276, 0.3714, 0.0916], ["O", "2i", 0.4406, 0.6195, 0.1426], ["N", "2i", 0.2223, 0.2586, 0.4835], ["N", "2i", 0.2456, 0.5737, 0.4167], ["N", "2i", 0.315, 0.878, 0.8047]]}}, "values": {"formation_energy_eV_per_atom": -0.182, "energy_above_hull_meV_per_atom": 181, "cohesive_energy_eV_per_atom": 4.95, "band_gap_eV": 3.25, "gap_is_direct": false, "least_direct_gap_eV": 3.29, "density_g_per_cm3": 1.49, "volume_Å3_per_atom": 8.59, "magnetic_order": "none", "covalent_groups_of_non_metals_per_formula_unit": {"C18H16N6": 1, "C6H10O4": 1}, "dimensions_of_bonding": 0, "is_polar": false, "nearest_neighbours_Å": {"H–O": 1.03, "C–H": 1.07, "C–O": 1.22, "C–N": 1.33, "C–C": 1.37}, "neighbours": {"C1 and C6": "1 H at 1.08 Å and 2 C at 1.38 to 1.39 Å (C–C–C 119°)", "C2": "3 C (2 at 1.39 and 1 at 1.50 Å)", "C3 and C4": "2 H at 1.09 to 1.10 Å (104 to 106° apart) and 2 C at 1.50 to 1.52 Å (C–C–C 111 to 115°)", "C5": "2 N at 1.33 and 1.37 Å and 1 C at 1.44 Å", "C7, C9, C11 and C12": "1 H at 1.07 to 1.09 Å, 1 N at 1.34 to 1.37 Å and 1 C at 1.37 to 1.39 Å (N–C–C 107 to 123°)", "C8": "2 H at 1.09 Å (107° apart), 1 N at 1.45 Å and 1 C at 1.50 Å (N–C–C 116°)", "C10": "2 O at 1.22 and 1.32 Å (123° apart) and 1 C at 1.50 Å", "H1, H2, H3, H4, H5, H6, H7, H8, H9, H10, H11 and H13": "1 C at 1.07 to 1.10 Å", "H12": "1 O at 1.03 Å, facing 1 N at 1.60 Å (O–H···N 180°)", "O1": "1 H at 1.03 Å and 1 C at 1.32 Å", "O2": "1 C at 1.22 Å", "N1 and N3": "2 C at 1.33 to 1.37 Å (106 to 118° apart)", "N2": "3 C (2 at 1.37 and 1 at 1.45 Å)"}, "lowest_mixture_of_other_formulas": [{"formula": "NH3·H2O", "space_group": "Pbca", "share_of_atoms": 0.467, "formation_energy_eV_per_atom": -0.675}, {"formula": "C", "share_of_atoms": 0.4}, {"formula": "NH3", "space_group": "P2_13", "share_of_atoms": 0.133, "formation_energy_eV_per_atom": -0.365, "structure_is_from": "the Materials Project"}], "energy_above_that_mixture_meV_per_atom": 181}, "measured": ["Measured at 120 K: a = 5.515 Å, b = 6.810 Å, c = 15.254 Å, α = 79.29°, β = 85.26° and γ = 75.95° (New J. Chem., 2015; COD 7054646). The relaxed volume is 5.5% smaller. In the measured cell, the relaxed fractional coordinates put every atom but H within 0.13 Å of its measured place, and every H within 0.26 Å. A measured place of H is often rough, above all where it was found with X-rays, which hardly see H and put it too near the atom that it is bonded to."], "notes_on_the_results": {"notes": ["DFT reaches this structure both by itself and after a learned potential has taken the relaxation's first steps. No distortion of lower symmetry was looked for, except any that an order of spins or orbitals brings, so the crystal may be unstable against one.", "Its volume ends 6% smaller than in the measured structure from which it began. The calculation leaves out thermal and zero-point expansion.", "The strongest bonds, judged by their lengths, form separate C₁₈H₁₆N₆ and C₆H₁₀O₄ groups, and the shortest contact between those is H–N at 1.60 Å. Between atoms other than H it is O–N at 2.63 Å.", "No moments survive from a start with parallel spins.", "The band gap is indirect, from a point near k = (−0.03, 0.17, 0.17) to a point near k = (0.26, −0.1, 0.49). The least direct gap lies at a point near k = (−0.15, 0.2, 0.55). Here k is in the reciprocal axes of the conventional cell."]}, "run_times": {"relaxation_and_ground_state": ["The learned potential PET-MAD, first guess at the structure, which DFT may not use (60 atoms): 43 s on 4 vCPUs (AMD EPYC).", "r²SCAN+rVV10 single point, 2 runs (60 atoms, 18 k-points, spin-polarised): 13 to 15 s each on 16 vCPUs (AMD EPYC).", "r²SCAN+rVV10 relaxation, 5 runs (60 atoms): from 11 s (24 k-points, 2 steps) to 29 s (18 k-points, 15 steps) on 16 vCPUs (AMD EPYC), summing to 1.8 min.", "r²SCAN+rVV10 single point with band energies, 3 runs (60 atoms, 24 k-points): from 12 s (bands at 45 k-points) to 18 s (bands at 84 k-points) on 16 vCPUs (AMD EPYC), summing to 44 s.", "Together these used 51 vCPU-minutes."]}}